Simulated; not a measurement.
{"reaction": "YCp2(nPr) → YCp2 + nPr", "what": "Loss of nPr from bis(cyclopentadienyl)(propyl)yttrium as a radical, in the gas", "ligands": {"Cp": "cyclopentadienyl", "nPr": "propyl"}, "about": "Each species is calculated as one uncharged molecule in vacuum, in its lowest form found, whatever its form in a real solid, liquid or vapour. Molecules are chosen to fill series, and some have never been made.", "series": ["Loss of nPr from MCp2(nPr) as a radical, in the gas", "Loss of X from YCp2X as a radical, in the gas", "Loss of nPr from Y(nPr)Z2 as a radical, in the gas"], "method": {"program": "The DFT code, in Gaussian basis sets, with all electrons and scalar relativity (X2C).", "structures": "Shapes, conformers and spins were searched with the learned potential OrbMol-v2. The lowest few of each spin were then relaxed in PBE0-D3(BJ), which also gave the harmonic vibrations. That used x2c-TZVPPall on C and H, and the energies' basis on other atoms.", "energies": "Single points on those structures, each with a search for lower electronic states, in x2c-TZVPPall (quadruple zeta from K on) with added diffuse functions, and with no counterpoise correction. Open shells are unrestricted, and so is a singlet where that lowers it. Each species has the spin that is lowest in ωB97M-V, which is the main method. ωB97M(2) is a double hybrid. Its second-order term can fail badly for a partly filled d shell, above all in the first row.", "CCSD(T)": "On restricted Hartree–Fock orbitals, in x2c-TZVPPall, plus MP2's change on going to x2c-QZVPPall with added diffuse functions. Hf to Hg instead have cc-pwCVTZ-PP and cc-pwCVQZ-PP, with core potentials. The valence is correlated, with any shells just under it, and the rest is frozen. It isn't extrapolated to a complete basis.", "thermal_terms": "An ideal gas at 1 bar, of rigid rotors with PBE0-D3(BJ)'s unscaled harmonic vibrations. The entropy of modes under about 100 cm⁻¹ is damped by Grimme's formula. Only one conformer counts, so entropies and free energies of floppy molecules are rough. All the methods share these terms, and the spin–orbit shift.", "charges_and_bond_orders": "Intrinsic charges and spin populations come from the DFT code's own form of intrinsic atomic orbitals, and bond orders are Wiberg–Mayer indices in similar orbitals.", "spin_orbit_coupling": "Its shift is that of self-consistent two-component PBE0, in a triple-zeta basis with spin–orbit core potentials on heavy atoms. A light degenerate radical has its first-order lowering instead, and a free F, Cl or Br atom has its hydride's shift plus that lowering (an atom's from the DFT code's built-in PBE atom)."}, "check_against_measurements": "This reaction counts as unchecked, as the check had too few cases like it. On 30 measured transition metals' bond enthalpies (nearly all to F, Cl or methyl, and none of them to Zr or Hf), ωB97M-V is off by a mean of 18 kJ/mol (4.8%), and passes the marks that were set beforehand.", "check_of_the_search": "Of 139 random reactions that were searched again, with 2.5 times the effort and other random starts, 0 of 263 species and 2 of 32 saddles came out over 4 kJ/mol lower. The largest fall in a barrier was 41 kJ/mol (13%). The reaction enthalpies moved by a mean of 0.1 kJ/mol (0.04%). That leaves out 1 whose repeat hadn't ended.", "doubts": ["Some of these results are doubtful; see the notes after them."], "products_less_reactants": {"enthalpy_at_298_K_kJ_per_mol": {"ωB97M-V": 291.1, "PBE0-D3(BJ)": 271.4, "r²SCAN-D4": 264.1, "ωB97M(2)": 281.2, "CCSD(T)": 287.0}, "agreement": "The 5 values agree on its sign. They span 27 kJ/mol, or 9% of ωB97M-V's.", "its_parts_kJ_per_mol": {"ωB97M-V electronic energy": 298.0, "spin–orbit shift": 0.0, "PBE0-D3(BJ) zero-point energy": -9.0, "heating to 298 K": 2.1}, "PBE0-D3(BJ)_entropy_at_298_K_J_per_mol_K": 200, "ωB97M-V_Gibbs_energy_at_1_bar_kJ_per_mol": {"298 K": 232, "500 K": 190, "700 K": 149}, "D3(BJ)_dispersion's_part_of_PBE0's_value_kJ_per_mol": 21.5}, "the_broken_bond_in_PBE0-D3(BJ)": {"ligand": "nPr", "distances_Å": {"Y–C": 2.359}, "bond_order": 0.69, "relaxed_force_constant_N_per_m": 142, "ligand's_intrinsic_charge_e": -0.38, "ligand's_Bader_charge_e": -0.62, "electronic_energy_to_part_the_unrelaxed_fragments_kJ_per_mol": 317, "their_relaxation_afterwards_kJ_per_mol": {"the rest": -1, "the ligand": -38}}, "ceilings_on_the_rate": {"method": "A rough ceiling, as no path was searched: the equilibrium constant, times the rate at which the two products would rejoin if every collision of hard spheres 5 Å across did so, and at most kT/h. A barrier to rejoining, a change of spin or the need to line up makes the real rate lower, perhaps by powers of ten. It's the forward rate alone, in the high-pressure limit, so a small molecule at a reactor's pressure can be far slower, and a surface far faster. The rates aren't checked against measurements, and an error of 10 kJ/mol changes one 8-fold at 300 °C. The methods share their entropies, whose error can be tenfold too, and isn't in the spread.", "200 °C": {"log10_of_the_rate_per_s": {"ωB97M-V": -11.8, "PBE0-D3(BJ)": -9.6, "r²SCAN-D4": -8.8, "ωB97M(2)": -10.7, "CCSD(T)": -11.3}, "spread_across_methods_in_powers_of_ten": 3.0, "in_ωB97M-V": {"set_by": "the products' parting", "ΔH_kJ_per_mol": 290, "log10_of_the_prefactor_of_exp(−ΔH/RT)_per_s": 20.2}}, "300 °C": {"log10_of_the_rate_per_s": {"ωB97M-V": -6.2, "PBE0-D3(BJ)": -4.4, "r²SCAN-D4": -3.7, "ωB97M(2)": -5.3, "CCSD(T)": -5.8}, "spread_across_methods_in_powers_of_ten": 2.5, "in_ωB97M-V": {"set_by": "the products' parting", "ΔH_kJ_per_mol": 289, "log10_of_the_prefactor_of_exp(−ΔH/RT)_per_s": 20.1}}, "400 °C": {"log10_of_the_rate_per_s": {"ωB97M-V": -2.2, "PBE0-D3(BJ)": -0.7, "r²SCAN-D4": -0.1, "ωB97M(2)": -1.5, "CCSD(T)": -1.9}, "spread_across_methods_in_powers_of_ten": 2.1, "in_ωB97M-V": {"set_by": "the products' parting", "ΔH_kJ_per_mol": 287, "log10_of_the_prefactor_of_exp(−ΔH/RT)_per_s": 20.1}}}, "species": [{"species": "YCp2(nPr)", "name": "bis(cyclopentadienyl)(propyl)yttrium", "formula": "C13H17Y", "spin": "singlet", "starts_relaxed": {"by the learned potential": 32, "by DFT, until clearly higher": 2}, "in_PBE0-D3(BJ)": {"bonds_to_the_centre": [{"ligand": "Cp", "count": 2, "binds": "by 5 of its 5 possible donor atoms", "distances_Å": {"Y–C": [2.626, 2.629, 2.63, 2.631, 2.635]}, "sum_of_those_bonds'_orders": 1.02, "ligand's_intrinsic_charge_e": -0.41}, {"ligand": "nPr", "count": 1, "distances_Å": {"Y–C": 2.359}, "bond_order": 0.69, "relaxed_force_constant_N_per_m": 142, "ligand's_intrinsic_charge_e": -0.38}], "angles_degrees": {"C–Y–Cp": [111, 112], "Cp–Y–Cp": [136]}, "centre's_charge_e": {"intrinsic": 1.2, "Bader": 1.92}, "dipole_moment_D": 0.61, "highest_filled_level_eV": -5.65, "orbital_gap_eV": 4.6, "zero_point_energy_kJ_per_mol": 679.7, "entropy_at_298_K_J_per_mol_K": 513, "strongest_harmonic_infrared_bands_[cm⁻¹,km/mol]": [[312, 44], [791, 350], [798, 60], [1038, 67], [2516, 220]], "atoms_Å": "Y 0.000 0.000 0.000; C -1.380 0.233 -2.222; C -0.816 -1.061 -2.265; C 0.581 -0.926 -2.398; C 0.879 0.453 -2.436; C -0.332 1.168 -2.333; H -2.433 0.465 -2.144; H -1.361 -1.993 -2.226; H 1.296 -1.731 -2.466; H 1.864 0.885 -2.547; H -0.440 2.243 -2.345; C 0.513 1.687 1.960; C -0.343 2.371 1.071; C -1.606 1.743 1.115; C -1.527 0.672 2.031; C -0.216 0.638 2.552; H 1.548 1.927 2.159; H -0.085 3.237 0.479; H -2.482 2.041 0.558; H -2.336 0.009 2.304; H 0.162 -0.066 3.278; C -0.079 -3.876 0.192; C 0.007 -2.556 0.941; C 1.306 -1.799 0.787; H -1.075 -4.324 0.248; H 0.171 -3.735 -0.862; H 0.641 -4.583 0.608; H -0.906 -1.971 0.572; H -0.255 -2.700 1.992; H 1.968 -2.285 0.069; H 1.831 -1.680 1.734"}}, {"species": "YCp2", "name": "bis(cyclopentadienyl)yttrium", "formula": "C10H10Y", "spin": "doublet", "⟨S²⟩_in_ωB97M-V": 0.751, "starts_relaxed": {"by the learned potential": 32, "by DFT, until clearly higher": 3}, "in_PBE0-D3(BJ)": {"bonds_to_the_centre": [{"ligand": "Cp", "count": 2, "binds": "by 5 of its 5 possible donor atoms", "distances_Å": {"Y–C": [2.611, 2.612, 2.614, 2.622, 2.627]}, "sum_of_those_bonds'_orders": 1.11, "ligand's_intrinsic_charge_e": -0.4}], "angles_degrees": {"Cp–Y–Cp": [136]}, "centre's_charge_e": {"intrinsic": 0.79, "Bader": 1.38}, "centre's_intrinsic_spin_population": 0.97, "dipole_moment_D": 0.14, "highest_filled_level_eV": -3.43, "orbital_gap_eV": 1.95, "zero_point_energy_kJ_per_mol": 439.0, "entropy_at_298_K_J_per_mol_K": 425, "strongest_harmonic_infrared_bands_[cm⁻¹,km/mol]": [[788, 168], [795, 180], [851, 52], [1038, 49], [3229, 101]], "atoms_Å": "Y 0.000 0.000 0.000; C 0.299 0.209 -2.585; C 0.656 -1.117 -2.268; C 1.850 -1.074 -1.516; C 2.226 0.276 -1.367; C 1.263 1.071 -2.023; H -0.562 0.514 -3.163; H 0.127 -2.008 -2.573; H 2.388 -1.929 -1.133; H 3.102 0.641 -0.851; H 1.276 2.148 -2.100; C -2.515 0.608 -0.362; C -2.476 -0.087 0.864; C -1.775 0.711 1.792; C -1.385 1.902 1.142; C -1.846 1.837 -0.189; H -2.990 0.266 -1.269; H -2.919 -1.052 1.060; H -1.582 0.462 2.825; H -0.852 2.728 1.589; H -1.716 2.599 -0.943"}}, {"species": "nPr", "name": "propyl radical", "formula": "C3H7", "smiles": "[CH2]CC", "spin": "doublet", "⟨S²⟩_in_ωB97M-V": 0.753}], "notes_on_the_results": {"doubts": ["The DFT code warned of YCp2 in CCSD(T) (large singles), so that method's value is less sure."]}, "run_times": ["search over shapes, conformers and spins, with the learned potential OrbMol-v2, 3 runs (10 to 31 atoms): 22 to 197 s each on 4 vCPUs (AMD EPYC).", "PBE0-D3(BJ) relaxations and vibrations, in the DFT code (31 atoms): 577 s on 16 vCPUs (AMD EPYC).", "single points in four functionals, with PBE0's charges and bond orders, in the DFT code (31 atoms): 280 s on 16 vCPUs (Intel Xeon).", "PBE0-D3(BJ) relaxations and vibrations, in the DFT code (21 atoms): 814 s on 8 vCPUs (AMD EPYC).", "single points in four functionals, with PBE0's charges and bond orders, in the DFT code (21 atoms): 491 s on 8 vCPUs (AMD EPYC).", "PBE0-D3(BJ) relaxations and vibrations, in the DFT code (10 atoms): 15 s on 4 vCPUs (AMD EPYC).", "single points in four functionals, with PBE0's charges and bond orders, in the DFT code (10 atoms): 35 s on 4 vCPUs (AMD EPYC).", "PBE0 single points without and with spin–orbit coupling, in the DFT code (31 atoms): 34 s on 16 vCPUs (AMD EPYC).", "CCSD(T) in a triple-zeta basis, and MP2 in a quadruple-zeta one, in the DFT code, 2 runs (21 to 31 atoms): 101 to 146 s each on one H200.", "PBE0 single points without and with spin–orbit coupling, in the DFT code (21 atoms): 301 s on 8 vCPUs (AMD EPYC).", "PBE0 single points without and with spin–orbit coupling, in the DFT code (10 atoms): 13 s on 4 vCPUs (AMD EPYC).", "CCSD(T) in a triple-zeta basis, and MP2 in a quadruple-zeta one, in the DFT code (10 atoms): 22 s on 8 vCPUs (AMD EPYC).", "PBE0-D3(BJ) single points of the two unrelaxed fragments, in the DFT code (21 atoms): 34 s on 8 vCPUs (Intel Xeon)."]}